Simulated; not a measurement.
{"formula": "YAgIn6", "space_group": "Cmmm", "property": "relaxed structure and formation energy", "method": {"name": "r²SCAN", "program": "dft", "known_error": "On alloys and other crystals with few anions or none in our tests, it missed measured formation enthalpies by 0.05 eV per atom and volumes by 1.5% on average. Its competing phases and elements may have used any of our builds. Put on one zero, their energies agreed within 0.13 meV per atom in nine of ten, but about one magnetic run in fifty ended in another state."}, "notes": ["A learned potential took the relaxation's first steps, and DFT finished it. No distortion of lower symmetry was looked for, except any that an order of spins or orbitals brings, so the crystal may be unstable against one.", "The hull is built from a list of measured and predicted phases of these elements, in the same method. Most of those were relaxed by a learned potential and then loosely by DFT, which in a few left the potential's cell as it was.", "In our tests the cohesive energies of 22 transition metals missed by 0.4 eV per atom on average, and a compound carries its elements' errors in proportion.", "The states at the Fermi level are averaged over about 0.1 eV.", "A label such as In1 counts that element's sites, in the structure's order.", "The formation energy is relative to hcp Y (ferromagnetic in r²SCAN, unlike the real metal; the moments lower that metal by about 40 meV per Y atom), fcc Ag and tetragonal In.", "Our list of phases has no other structure of this formula, so none was compared."], "caution": "Some of these results are doubtful; see the notes after them.", "values": {"formation_energy_eV_per_atom": -0.2, "energy_above_hull_meV_per_atom": 89, "cohesive_energy_eV_per_atom": 2.87, "band_gap_eV": 0.0, "states_at_fermi_level_per_eV_per_atom": 0.49, "unenhanced_sommerfeld_coefficient_mJ_per_K2_per_mol_of_atoms": 1.16, "density_g_per_cm3": 7.47, "volume_Å3_per_atom": 24.6, "magnetic_order": "none", "dimensions_of_bonding": 3, "is_polar": false, "nearest_neighbours_Å": {"Ag–In": 2.85, "In–In": 3.0, "Y–In": 3.29}, "neighbours": {"Y": "12 In (4 at 3.29, 4 at 3.30 and 4 at 3.31 Å) and 2 Ag at 3.74 Å", "Ag": "8 In (4 at 2.85 and 4 at 3.29 Å) and 2 Y at 3.74 Å", "In1": "10 In (4 at 3.10, 4 at 3.66 and 2 at 3.74 Å), 2 Y at 3.29 Å and 2 Ag at 3.29 Å", "In2": "2 Ag at 2.85 Å, 9 In at 3.00 to 3.66 Å and 2 Y at 3.30 Å", "In3": "8 In (4 at 3.10, 2 at 3.18 and 2 at 3.51 Å) and 2 Y at 3.31 Å"}, "lowest_mixture_of_other_formulas": [{"formula": "YIn3", "space_group": "Pm-3m", "share_of_atoms": 0.5, "formation_energy_eV_per_atom": -0.528, "structure_is_from": "the Materials Project"}, {"formula": "AgIn2", "space_group": "Fm-3m", "share_of_atoms": 0.375, "formation_energy_eV_per_atom": -0.066, "structure_is_by_analogy": true}, {"formula": "In", "share_of_atoms": 0.125}], "energy_above_that_mixture_meV_per_atom": 89}, "structure": {"cell": {"a": 7.486, "b": 10.846, "c": 4.848}, "sites": [["Y", "2a", 0, 0, 0], ["Ag", "2b", 0.5, 0, 0], ["In", "4e", 0.25, 0.25, 0], ["In", "4h", 0.2993, 0, 0.5], ["In", "4j", 0, 0.2079, 0.5]], "relaxed_in": "r²SCAN", "before_relaxation": {"source": "a calculated one from the Alexandria database", "space_group": "Cmmm", "cell": {"a": 7.735, "b": 10.766, "c": 4.822}, "sites": [["Y", "2a", 0, 0, 0], ["Ag", "2b", 0.5, 0, 0], ["In", "4e", 0.25, 0.25, 0], ["In", "4h", 0.2949, 0, 0.5], ["In", "4j", 0, 0.2161, 0.5]]}}, "notes_on_the_results": {"notes": ["In a separate calculation of its elastic constants at 0 K, a strain lowered the structure's energy, so it came out mechanically unstable. These values are for it undistorted.", "The AgIn₂ in the mixture lies 19 meV per atom below a measured form, which is in space group I4/mcm (COD 1509415).", "No lower state came from starting with parallel or opposed spins."]}, "run_times": {"relaxation_and_ground_state": ["The learned potential PET-MAD, first guess at the structure, which DFT may not use (8 atoms): 12 s on 4 vCPUs (AMD EPYC).", "r²SCAN single point, 7 runs (8 atoms): from 7 s (192 k-points, light settings) to 17 s (192 k-points, spin-polarised, light settings) on 4 vCPUs, summing to 90 s.", "r²SCAN single point, 4 runs (16 atoms, spin-polarised, light settings): from 11 s (96 k-points) to 21 s (128 k-points) on 16 vCPUs, summing to 63 s.", "r²SCAN relaxation, 2 runs (8 atoms): 7 s (200 k-points, 5 steps) and 16 s (480 k-points, 6 steps) on 16 vCPUs (AMD EPYC).", "r²SCAN single point with band energies (8 atoms, 240 k-points, bands at 202 k-points): 9 s on 16 vCPUs (AMD EPYC).", "Together these used 32 vCPU-minutes."]}}